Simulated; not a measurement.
{"formula": "CuSiO3", "space_group": "Pmma", "property": "core-level shift in X-ray photoemission", "of": {"line": "O 1s", "reference": "IrO₂, in space group 136"}, "method": {"name": "r²SCAN without spin–orbit coupling, with a core electron taken out of one atom in a supercell of 80 atoms, and the valence electrons relaxed (ΔSCF). Our own script subtracts the reference crystal's result", "program": "VASP 6.6.1, with our DFT code and pydefect 0.10.1 for a charged supercell's images", "known_error": "Our only tests on magnets were ten lines of Fe, Co, Ni, NiO, Co₃Sn₂S₂, CuBi₂O₄ and VN (to which r²SCAN gives moments), of which divalent Cu's lay 1.5 eV below the measured one, and the others from 0.7 below to 0.4 above, while in ionic oxides without moments most lines were about 1 eV too high."}, "notes": ["The spins were started in the crystal's antiferromagnetic order. The reference, IrO₂, is calculated with no moments allowed, so any shift includes what the moments themselves do.", "The hole leaves the supercell charged. The screening part includes a correction of +0.62 eV for its periodic images, with the electrons' permittivity of 3.2 to 4.0 that our DFT code gives in PBEsol+U.", "Counted from the valence band's top, as the known error's measurements of such crystals are too, a shift tells as much of that top as of the atom's charge. Counted from the Fermi level, as most spectra are, the line would lie higher by up to that top's real distance from the conduction band. The top is r²SCAN's, whose error differs between kinds of state, so a small shift between two crystals with unlike tops may be the functional's.", "The sites of O are numbered as the structure lists them, and a value without a site is the mean over its atoms.", "A positive shift is a higher binding energy than the reference's. The initial-state part is from the level's depth in the ground state, and the screening part is positive where the hole is screened less well than in the reference. Satellites, vibrations and surfaces are left out.", "The level's depth is from the crystal's own cell, and the screening part from two runs of the supercell with the same settings, with the hole and without. There the hole's atom is a species of its own, and the others may have softer PAW files.", "The reference was calculated at its measured structure.", "The remaining notes are on the crystal's structure and ground state.", "A non-collinear magnetic order, of which none was calculated, may be lower.", "Without a U, the gap in r²SCAN+rVV10 of a compound with moments on an open d shell can be several times too narrow.", "r²SCAN+rVV10 can choose the wrong magnetic order, or give one to a crystal that really has none."], "values": {"binding_energy_from_the_valence_band_top_eV": 530.28, "binding_energy_shift_eV": 0.28, "initial_state_part_eV": -2.07, "screening_part_eV": 2.35, "binding_energy_from_the_valence_band_top_by_site_eV": {"O1": 531.04, "O2": 529.9}, "binding_energy_shift_by_site_eV": {"O1": 1.04, "O2": -0.1}, "initial_state_part_by_site_eV": {"O1": -1.59, "O2": -2.31}, "screening_part_by_site_eV": {"O1": 2.64, "O2": 2.21}, "counted_from": "the valence band's top", "reference_counted_from": "the Fermi level"}, "structure": {"cell": {"a": 8.578, "b": 2.833, "c": 4.613}, "sites": [["Cu", "2a", 0, 0, 0], ["Si", "2f", 0.25, 0.5, 0.4125], ["O", "2e", 0.25, 0, 0.6014], ["O", "4j", 0.0937, 0.5, 0.2165]], "relaxed_in": "r²SCAN+rVV10", "starting_structure": "a calculated one from the Materials Project"}, "ground_state": {"method": "r²SCAN+rVV10", "program": "our DFT code", "energy_above_hull_meV_per_atom": 56, "magnetic_order": "antiferromagnetic"}, "notes_on_the_results": {"notes": ["The remaining notes are on the crystal's structure and ground state.", "An estimate puts this formula's other structure higher. It rests on a stored DFT result in our DFT code's r²SCAN, shifted by a fit to the scale of our DFT code's r²SCAN+rVV10. Only the shift depends on a structure that a learned potential relaxed."]}, "run_times": {"this_property": ["Our DFT code, PBEsol+U DFPT permittivity and Born charges with their ground state (40 atoms, 48 k-points, 4×4×4 k-mesh for the field's response in a reduced basis, spin-polarised): 6.7 min on 32 vCPUs (AMD EPYC).", "pydefect, image-charge correction: 2 s on 4 vCPUs (AMD EPYC).", "Its runs, timed or not, include those on its reference."]}}